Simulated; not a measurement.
{"formula": "Pb4MgTiNb2O12", "space_group": "Pmm2", "property": "effective masses", "method": {"name": "r²SCAN without spin–orbit coupling or phonons, as the bare bands' conductivity masses, averaged over each edge's carriers at 300 K", "program": "The DFT code and BoltzTraP2 26.3.1", "known_error": "In our tests against HSE06 with spin–orbit coupling, r²SCAN's mean masses were 8% off for the electrons of 12 semiconductors and 13% off for the holes of nine, which were mostly too light."}, "notes": ["A carrier's mass is the harmonic mean over directions.", "The distance to the next band is the least at one k-point, among the states within 0.1 eV of the edge.", "Spin–orbit coupling on its heavy atoms can change the masses markedly.", "The calculated cell is nearly 2 copies of a smaller one. That folds the bands, so the next band can be the same one, brought from another wavevector.", "The remaining notes are on the crystal's structure and ground state.", "The gap in r²SCAN is typically 20 to 30% too narrow, by our tests."], "structure": {"cell": {"a": 5.718, "b": 7.947, "c": 5.818}, "sites": [["Pb", "2g", 0, 0.2451, 0], ["Pb", "2h", 0.5, 0.2304, 0.4947], ["Mg", "1a", 0, 0, 0.4502], ["Ti", "1d", 0.5, 0.5, 0.9716], ["Nb", "1b", 0, 0.5, 0.4716], ["Nb", "1c", 0.5, 0, 0.947], ["O", "2e", 0.248, 0, 0.1648], ["O", "2e", 0.2705, 0, 0.6753], ["O", "2f", 0.2497, 0.5, 0.165], ["O", "2f", 0.2534, 0.5, 0.675], ["O", "2g", 0, 0.26, 0.4023], ["O", "2h", 0.5, 0.2539, 0.9184]], "relaxed_in": "r²SCAN", "starting_structure": "a calculated one from the Materials Project"}, "values": {"electron_mass_mₑ": 1.4, "electron_masses_by_direction_mₑ": {"along b": 0.81, "along c": 1.9, "along a": 2.7}, "electron_density_of_states_mass_mₑ": 1.4, "effective_density_of_conduction_states_at_300_K_per_cm3": 4.4e+19, "distance_to_the_next_conduction_band_eV": 0.12, "hole_mass_mₑ": 0.6, "hole_masses_by_direction_mₑ": {"along b": 0.35, "along c": 0.89, "along a": 0.95}, "hole_density_of_states_mass_mₑ": 0.65, "effective_density_of_valence_states_at_300_K_per_cm3": 1.3e+19, "distance_to_the_next_valence_band_eV": 0.25}, "ground_state": {"method": "r²SCAN", "program": "dft", "energy_above_hull_meV_per_atom": 19, "magnetic_order": "none"}, "notes_on_the_results": {"notes": ["The remaining notes are on the crystal's structure and ground state.", "Another structure of this formula, one from the Materials Project in space group Cc, lies 6 meV per atom below the crystal."]}, "run_times": {"this_property": ["r²SCAN single point with band energies, 6 runs (20 atoms, 36 k-points): from 14 s (bands at 83 k-points) to 78 s (bands at 223 k-points) on 16 vCPUs, summing to 4.0 min.", "BoltzTraP2, band interpolation and Boltzmann transport (20 atoms, 5 bands, 580 irreducible k-points): 17 s on 4 vCPUs (AMD EPYC).", "Together these used 66 vCPU-minutes."]}}